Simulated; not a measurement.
{"formula": "YMnIrGe2", "space_group": "I-4m2", "property": "relaxed structure and formation energy", "method": {"name": "r²SCAN", "program": "dft", "known_error": "On magnetic metals in our tests, it missed measured formation enthalpies by 0.08 eV per atom and volumes by 2% on average. Its competing phases and elements may have used any of our builds. Put on one zero, their energies agreed within 0.13 meV per atom in nine of ten, but about one magnetic run in fifty ended in another state."}, "notes": ["A learned potential took the relaxation's first steps, and DFT finished it. No distortion of lower symmetry was looked for, except any that an order of spins or orbitals brings, so the crystal may be unstable against one.", "The values with spin–orbit coupling rest on a further run, with no atom moved and the spins started along c. All the others leave it out.", "The hull is built from a list of measured and predicted phases of these elements, in the same method. Most of those were relaxed by a learned potential and then loosely by DFT, which in a few left the potential's cell as it was.", "In our tests the cohesive energies of 22 transition metals missed by 0.4 eV per atom on average, and a compound carries its elements' errors in proportion.", "The states at the Fermi level are averaged over about 0.1 eV.", "The formation energy is relative to hcp Y (ferromagnetic in r²SCAN, unlike the real metal; the moments lower that metal by about 40 meV per Y atom), antiferromagnetic δ-Mn (lower in r²SCAN than its usual form), fcc Ir and diamond Ge.", "Our list of phases has no other structure of this formula, so none was compared.", "r²SCAN can give a metal moments that are too large, or that the real one lacks, and can choose the wrong order."], "caution": "Some of these results are doubtful; see the notes after them.", "structure": {"cell": {"a": 4.023, "c": 10.803}, "sites": [["Y", "2a", 0, 0, 0], ["Mn", "2c", 0, 0.5, 0.25], ["Ir", "2d", 0, 0.5, 0.75], ["Ge", "4e", 0, 0, 0.3855]], "relaxed_in": "r²SCAN", "before_relaxation": {"source": "a calculated one from the Alexandria database", "space_group": "I-4m2", "cell": {"a": 4.052, "c": 10.706}, "sites": [["Y", "2a", 0, 0, 0], ["Mn", "2c", 0, 0.5, 0.25], ["Ir", "2d", 0, 0.5, 0.75], ["Ge", "4e", 0, 0, 0.3836]]}}, "values": {"formation_energy_eV_per_atom": -0.765, "energy_above_hull_meV_per_atom": 0, "cohesive_energy_eV_per_atom": 5.21, "band_gap_eV": 0.0, "states_at_fermi_level_per_eV_per_atom": 0.33, "unenhanced_sommerfeld_coefficient_mJ_per_K2_per_mol_of_atoms": 0.78, "density_g_per_cm3": 9.14, "volume_Å3_per_atom": 17.49, "magnetic_order": "antiferromagnetic", "kind_of_order_is_decided_in_this_method": true, "net_moment_μB_per_formula_unit": 0.0, "formation_energy_with_spin_orbit_eV_per_atom": -0.758, "band_gap_with_spin_orbit_eV": 0.0, "states_at_fermi_level_with_spin_orbit_per_eV_per_atom": 0.34, "dimensions_of_bonding": 3, "is_polar": false, "nearest_neighbours_Å": {"Ge–Ge": 2.47, "Ir–Ge": 2.49, "Mn–Ge": 2.49, "Y–Ge": 3.1}, "neighbours": {"Y": "8 Ge at 3.10 Å, 4 Mn at 3.37 Å and 4 Ir at 3.37 Å", "Mn": "4 Ge at 2.49 Å, 4 Ir at 2.84 Å and 4 Y at 3.37 Å", "Ir": "4 Ge at 2.49 Å, 4 Mn at 2.84 Å and 4 Y at 3.37 Å", "Ge": "1 Ge at 2.47 Å, 2 Mn at 2.49 Å, 2 Ir at 2.49 Å and 4 Y at 3.10 Å"}, "lowest_mixture_of_other_formulas": [{"formula": "YIrGe2", "space_group": "Immm", "share_of_atoms": 0.64, "formation_energy_eV_per_atom": -0.875, "structure_is_from": "the Materials Project"}, {"formula": "YMn2Ge2", "space_group": "I4/mmm", "share_of_atoms": 0.2, "formation_energy_eV_per_atom": -0.588, "structure_is_from": "the Materials Project"}, {"formula": "Mn3Ir", "space_group": "Pm-3m", "share_of_atoms": 0.16, "formation_energy_eV_per_atom": -0.363, "structure_is_by_analogy": true}], "energy_above_that_mixture_meV_per_atom": -29}, "notes_on_the_results": {"notes": ["In its magnetic order, a distortion shifts atoms by up to 0.01 Å, which is averaged out in the structure that is given."]}, "run_times": {"relaxation_and_ground_state": ["The learned potential PET-OMat, first guess at the structure, which DFT may not use (5 atoms): 13 s on 4 vCPUs (AMD EPYC).", "r²SCAN single point, 7 runs (spin-polarised): from 8 s (5 atoms, 128 k-points) to 33 s (10 atoms, 200 k-points, light settings) on 4 vCPUs (AMD EPYC), summing to 2.2 min.", "r²SCAN single point, 3 runs (10 atoms, spin-polarised): from 16 s (288 k-points, light settings) to 29 s (540 k-points) on 16 vCPUs (AMD EPYC), summing to 63 s.", "r²SCAN relaxation, 2 runs (spin-polarised): 11 s (5 atoms, 512 k-points, 6 steps) and 20 s (10 atoms, 240 k-points, 5 steps) on 16 vCPUs (AMD EPYC).", "r²SCAN single point with band energies (10 atoms, 540 k-points, bands at 314 k-points, spin-polarised): 49 s on 16 vCPUs (AMD EPYC).", "r²SCAN single point with density of states (10 atoms, 135 k-points, 1,080-point k-mesh for the density of states, spin-polarised): 40 s on 16 vCPUs (AMD EPYC).", "r²SCAN+SOC single point with density of states (10 atoms, 135 k-points, 1,080-point k-mesh for the density of states): 67 s on 16 vCPUs (AMD EPYC).", "Together these used 77 vCPU-minutes."]}}